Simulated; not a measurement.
{"formula": "KCoF6", "space_group": "R-3m", "property": "orbital make-up of the electronic states", "method": {"name": "r²SCAN+U (U = 2.3 eV on Co), with Löwdin's projections of the states", "program": "our DFT code", "known_error": "In our tests on eleven compounds of Cr to Ni, VASP's U, which acts on other orbitals than our DFT code's, gave the d states 1 to 9 points more of the valence edge, in one made the lowest empty state another band's, and moved the d states' centre up by up to 0.4 eV and the anion's p down by up to 0.6 in the five where those were compared, while another choice of orbitals often changes a share by 10 to 60% of itself."}, "notes": ["Our DFT code projects the states on free atoms' orbitals, made orthogonal by Löwdin's method, and our own script averages over energy, so counts and shares are approximate.", "A shell's centre is the mean energy of the middle 80% of its filled states, over all its element's atoms, and its marks are the means around their 10% and 90% points. Its count includes its share of the bonds, so a formally empty shell has one too.", "What a shell has below the lowest energy that is counted, as in the 2s bands of N, O and F, is left out, so its count can be short.", "Energies are from the valence-band top, and states are counted down to −12 eV, or −17 for K 3p. A shell may have gaps between its marks, so its centre is a mean and needn't be a level. Weight in a distant band can pull a mark far out, and the centre too.", "The U lowers the filled states of the shell that it acts on and raises the empty ones, so these figures depend on its size.", "The shares of the highest filled and the lowest empty state are means over any states that are degenerate with them. Those within 0.3 eV can differ, since a flatter band nearby can outweigh that state.", "The rest of the states lies in shells that aren't named, such as most elements' outer s, or in no orbital, as between the atoms. Most metals' empty p shells aren't projected on, so their neighbours' counts and shares take in part of that weight.", "The remaining notes are on the crystal's structure and ground state.", "In our tests on five chlorides and bromides, the gap in r²SCAN with a U was up to 1.5 eV too narrow. We have tested no fluoride, whose gap may be several eV too narrow.", "r²SCAN+U can choose the wrong magnetic order, or give one to a crystal that really has none."], "caution": "The crystal's structure or ground state is in some doubt; see the notes after the results.", "structure": {"cell": {"a": 7.356, "c": 7.026}, "sites": [["K", "3a", 0, 0, 0], ["Co", "3b", 0, 0, 0.5], ["F", "18h", 0.1116, 0.8884, 0.6451]], "relaxed_in": "r²SCAN+U (U = 2.3 eV on Co)", "starting_structure": "a calculated one from the Open Quantum Materials Database"}, "values": {"filled_shells": {"K 3p": {"electrons_per_atom": 6.0, "centre_eV": -8.86, "lower_mark_eV": -8.9, "upper_mark_eV": -8.8}, "Co 3d": {"electrons_per_atom": 6.5, "centre_eV": -4.69, "lower_mark_eV": -6.2, "upper_mark_eV": -0.9}, "F 2p": {"electrons_per_atom": 5.5, "centre_eV": -1.72, "lower_mark_eV": -4.3, "upper_mark_eV": -0.4}}, "shares_within_0.3_eV_of_the_valence_band_top_percent": {"F 2p": 81, "Co 3d": 18, "the rest": 1}, "shares_within_0.3_eV_of_the_conduction_band_bottom_percent": {"Co 3d": 64, "F 2p": 35, "the rest": 1}, "shares_of_the_highest_filled_state_percent": {"F 2p": 100}, "shares_of_the_lowest_empty_state_percent": {"Co 3d": 65, "F 2p": 34, "the rest": 1}}, "ground_state": {"method": "r²SCAN+U", "program": "our DFT code", "energy_above_hull_meV_per_atom": 0, "magnetic_order": "antiferromagnetic"}, "notes_on_the_results": {"notes": ["The highest energy at which K 3p holds most of the states is −8.83 eV, and the next band begins 2.60 eV above that.", "The remaining notes are on the crystal's structure and ground state.", "The electrons with a U may settle in several states, and this is the lowest that a search found in this cell."]}, "run_times": {"this_property": ["Our DFT code, r²SCAN+U single point with density of states (16 atoms, 5×5×5 k-mesh, 10×10×10 k-mesh for the density of states, spin-polarised): 27 s on 16 vCPUs (Intel Xeon)."]}}